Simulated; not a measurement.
{"step": "Al(CH3)2Cl* → Al(CH3)2* + Cl*", "covered_by": "Cu*, 32 in the cell, or 21.9 a nm²", "face": "θ-CuAl₂(001)", "about": "Part of a network of reactions for the thermal atomic layer deposition of CuAl2 on itself. The slab was cut from the crystal at rev-vdW-DF2's lattice (a = 6.044, c = 4.870 Å), and is 7.1 Å thick, with its lowest 55% of atoms held and Al outermost. In rev-vdW-DF2 it had the lowest surface energy of 29 endings of 9 low-index faces that aren't polar, each in its smallest cell, at chemical potentials midway between those of the film's equilibria with its two neighbouring solids. In rev-vdW-DF2's tests of this slab with Cl, CO and an adatom, a finer k-mesh than the energies' moved an energy of adsorption by up to 0.07 eV (5.8%), a wider cell (where the site was the same) by 0.02 eV (1.8%), and more held layers by 0.10 eV (8.0%), where the percentages are of those energies' mean size. The film is taken to be this form of the crystal, though it may grow in another, or be amorphous.", "method": "Plane-wave PAW DFT in our DFT code. rev-vdW-DF2 made the structures and vibrations, from starts that learned potentials proposed, and r²SCAN+rVV10, optB88-vdW and RPBE are single points on those structures. optB88-vdW is close kin to rev-vdW-DF2, so their agreement shows little. RPBE has no dispersion, so it binds large fragments too weakly, to the slab and to each other. A star marks what is adsorbed. Energies are electronic, with no zero-point energy unless they say so. PET-MAD ran with D3 dispersion. The slab is Al64Cu24, with its lowest 48 atoms held, in a cell of 1.46 nm² by 27.5 Å, with a dipole correction. Its k-mesh is 3×3 for structures and 3×3 for energies, which are extrapolated from a Gaussian smearing of 0.2 eV. Each energy had a search for lower electronic states. rev-vdW-DF2's also tested for a magnet, and the other methods have spin only where it found one. In a bond or a structure the slab's atoms are marked (s) and the layer's (l), and z is from the slab's highest atom under the layer alone. Atoms count as bonded within 1.22 times the sum of their covalent radii plus 0.1 Å, and hollows of different stacking aren't told apart. Wavenumbers are with the slab held still, so by the reduced mass the stretch of a bond to one of its atoms is too low, by up to about half where that atom is much the lighter. The layer is held still too, so the stretch of a heavy atom's bond to one of its light atoms can be several times too low. The layer serves as the surface. Its atoms stay near their places in the lowest arrangement found in which all touch the slab, and none of the slab's moves by over about 1.8 Å. Each energy is taken against that layer alone. Whatever the equation names is added to the whole layer. Whether such a layer would form, or last at a process's temperature, isn't tested here. Each reactant and product is at its lowest found, in a cell of its own with the whole layer.", "the_layer_alone_in_rev-vdW-DF2": {"copies_by_their_bonds": {"Cu to 2 Al": 9, "Cu to 4 Al and 1 Cu": 8, "Cu to 1 Al": 6, "Cu to 3 Al": 5, "Cu to 7 Al and 1 Cu": 2, "Cu to 6 Al and 1 Cu": 1, "Cu to 6 Al and 2 Cu": 1}, "contacts_of_bonding_length_between_copies": {"Cu–Cu": 73}, "it_rebuilds_the_face": "It moves atoms of the slab by up to about 1.6 Å."}, "search": "The learned potential PET-MAD began 18 scans and 40 guesses with the bonds half made, and refined the lowest. DFT tried 4 of its lowest paths, and a lower one may exist. Moves between sites are taken to be faster than the step.", "known_errors": ["Against 15 barriers of small molecules on Ru, Rh, Ir and NiAl, derived from measurements (three are those of functionals that match molecular beams, one of them RPBE), the mean absolute error was 0.41 eV (46% of the mean size) in rev-vdW-DF2, 0.50 (55%) in r²SCAN+rVV10, 0.35 (39%) in optB88-vdW and 0.16 (18%) in RPBE. On average rev-vdW-DF2 put the 7 from the gas 0.56 eV (77%) too low, the 5 splittings on the surface 0.29 eV (31%) too low and the 3 recombinations 0.28 eV (22%) too high. In rev-vdW-DF2, 29 differences between them of over 0.2 eV (0.87 on average) were 58% off, and 86% had the right sign. So rev-vdW-DF2 missed our pass mark (0.2 eV and 25%, with differences under 50% off and 85% right in sign). RPBE met it. Trends between faces are barely tested. No measured case had a halogen, a precursor or a large ligand, or was on Mo or a silicide.", "In all 26 whole reactions that were checked against tabulated enthalpies (of metal halides, carbonyls and RuO₄), all four methods put the way from the gaseous precursor to the film too far uphill, by a mean 1.6 to 1.9 eV a molecule (47% to 57% of the mean size). Their spread doesn't show this error, and how it's shared among the steps is unknown.", "That check is of clean faces. Among spectators only two values were checked, water's binding among O on Ru and CO's barrier to burning among O on Rh (with 0.44 of a layer, against the measured 0.5), and the mean absolute error was 0.18 eV (20% of the mean size) in rev-vdW-DF2, 0.33 (37%) in r²SCAN+rVV10, 0.18 (21%) in optB88-vdW and 0.27 (30%) in RPBE. These are too few for a pass.", "A lower arrangement may exist. A fragment that is no step's reactant has seldom had such a start.", "Of 161 random states and tops on covered faces, a search twice as long from another seed found one lower by over 0.1 eV for 29 (18%), by 1.12 eV at most, and only a higher one for 25. It found one for 1 of the 2 that had none.", "In 14 random cases with no spin in the narrower cells, VASP's r²SCAN+rVV10 gave the saddles' heights over their two ends within 0.008 eV of this program's on average (1.0% of their mean size), and 0.04 eV at worst."], "outcome": "The top is a saddle that was converged on DFT's forces, with a negative curvature along its mode. DFT relaxations from its two sides gave the structures before and after it. Those could stop at 0.05 eV/Å, so either may be a shelf and no true minimum.", "top_above_the_reactants_eV": {"covered": {"r²SCAN+rVV10": 0.48, "optB88-vdW": 0.98, "RPBE": 1.09}, "clean": {"rev-vdW-DF2": 0.41, "r²SCAN+rVV10": 0.51, "optB88-vdW": 0.42, "RPBE": 0.37}}, "top_above_the_free_molecule_eV": {"covered": {"r²SCAN+rVV10": -1.95, "optB88-vdW": -0.67, "RPBE": 0.59, "signs": "differ, but only by RPBE's"}, "clean": {"rev-vdW-DF2": -0.92, "r²SCAN+rVV10": -0.94, "optB88-vdW": -0.97, "RPBE": -0.2}}, "top_above_the_products_eV": {"covered": {"r²SCAN+rVV10": 0.53, "optB88-vdW": 1.06, "RPBE": 1.3}, "clean": {"rev-vdW-DF2": 0.07, "r²SCAN+rVV10": 0.18, "optB88-vdW": 0.03, "RPBE": 0.04}}, "reaction_energy_eV": {"covered": {"rev-vdW-DF2": -0.09, "r²SCAN+rVV10": -0.05, "optB88-vdW": -0.08, "RPBE": -0.21, "range": "0.16 eV, 149% of their mean size (0.04 eV without RPBE)", "signs": "agree"}, "clean": {"rev-vdW-DF2": 0.34, "r²SCAN+rVV10": 0.33, "optB88-vdW": 0.38, "RPBE": 0.33}}, "rise_of_the_top_from_the_clean_face_eV": {"r²SCAN+rVV10": -1.02, "optB88-vdW": 0.3, "signs": "differ"}, "rates": {"about": "By transition-state theory, at kT/h over the highest in free energy of the top and the two sides, with no tunnelling, diffusion or count of equivalent paths. Where two fragments meet, a constant is per site, and is to be multiplied by both coverages. The adsorbate's atoms vibrate harmonically on a rigid slab, with imaginary modes and those under 50 cm⁻¹ raised to that, which understates the entropy of what is loosely bound. They leave out the layer's own vibrations and the entropy of its arrangements.", "°C": [200, 300, 400], "forward": {"rev-vdW-DF2_zero_point_change_to_the_top_eV": -0.02, "rev-vdW-DF2_prefactor_over_the_top_at_300_°C_per_s": "8.0e+12", "log10_rate_constant_per_s": {"rev-vdW-DF2": [4.6, 6.1, 7.1], "r²SCAN+rVV10": [8.0, 8.9, 9.5], "optB88-vdW": [2.6, 4.4, 5.7], "RPBE": [1.4, 3.5, 4.9], "range": [6.6, 5.4, 4.6], "range_without_RPBE": [5.4, 4.5, 3.8]}}, "backward": {"rev-vdW-DF2_zero_point_change_to_the_top_eV": 0.01, "rev-vdW-DF2_prefactor_over_the_top_at_300_°C_per_s": "2.6e+12", "log10_rate_constant_per_s": {"rev-vdW-DF2": [2.9, 4.6, 5.7], "r²SCAN+rVV10": [6.7, 7.7, 8.4], "optB88-vdW": [1.0, 3.0, 4.4], "RPBE": [-1.5, 0.9, 2.6], "range": [8.2, 6.8, 5.8], "range_without_RPBE": [5.7, 4.7, 4.0]}}, "from_the_gas": {"about": "Of an ideal gas that is trapped at every collision, and then either leaves or takes this step, on 15 sites a nm².", "collisions_per_site_and_s_at_10_Pa": [8400.0, 7600.0, 7000.0], "log10_chance_per_collision": {"rev-vdW-DF2": [0.0, 0.0, 0.0], "r²SCAN+rVV10": [0.0, 0.0, 0.0], "optB88-vdW": [0.0, -0.3, -0.7], "RPBE": [-12.2, -11.0, -10.0], "range": [12.2, 11.0, 10.0], "range_without_RPBE": [0.0, 0.3, 0.7]}}}, "in_rev-vdW-DF2": {"apart": {"Al(CH3)2Cl*": "Al to 4 Cu; C to 1 Cu (×2); Cl to 1 Cu", "Al(CH3)2*": "Al to 5 Cu; C to 1 Cu", "Cl*": "Cl to 3 Cu"}, "along_the_path": {"before": {"eV_against_the_top_on_the_structures_mesh": -0.03, "parting_Al1–Cl10_Å": 2.45, "bonded": "Al to 5 Cu; C to 1 Cu; Cl to 2 Cu"}, "top": {"eV_against_the_top_on_the_structures_mesh": 0.0, "parting_Al1–Cl10_Å": 2.89, "bonded": "Al to 5 Cu; C to 1 Cu; Cl to 2 Cu"}, "after": {"eV_against_the_top_on_the_structures_mesh": -0.23, "parting_Al1–Cl10_Å": 3.97, "bonded": "Al to 5 Cu; C to 1 Cu; Cl to 3 Cu"}}, "at_the_top": {"bonds_to_the_slab_Å": {"Al1–Cu(l)": [2.46, 2.58, 2.69, 2.79, 2.81], "C2–Cu(l)": [2.17], "Cl10–Cu(l)": [2.32, 2.4]}, "own_bonds_Å": {"Al1–C2": 2.11, "Al1–C6": 1.98}, "bader_charge_e": 0.05, "bader_charges_e": {"Al1": 1.91, "C2": -0.66, "C6": -0.69, "Cl10": -0.59}, "work_function_eV": {"the_layer_alone": 4.59, "with_it": 4.69}, "wavenumbers_cm-1": "55i 72 81 88 109 120 131 160 180 219 221 286 430 533 601 627 645 690 1156 1170 1362 1382 1389 1399 2875 2924 2952 2997 3008 3021", "structure_Å": "Al1 0.00 0.00 3.39; C2 1.77 -0.63 4.35; H3 2.76 -1.07 4.12; H4 1.29 -1.31 5.07; H5 1.99 0.33 4.84; C6 -1.26 0.00 4.91; H7 -0.76 0.39 5.80; H8 -1.58 -1.04 5.11; H9 -2.17 0.60 4.72; Cl10 0.43 2.84 3.74; Cu(l) 1.86 -1.13 2.23; Cu(l) -1.05 2.24 2.06; Cu(l) -2.01 -0.08 1.60; Cu(l) -0.44 -2.13 1.64; Cu(l) 0.36 0.31 0.85; Cu(l) 1.01 3.84 1.64"}}, "doubts": ["Some of these results are doubtful; see the notes after them."], "notes_on_the_results": {"doubts": ["Al(CH3)2Cl* moves distant atoms of the slab or the layer by up to 1.17 Å, so its energy may include a change of the face itself.", "In rev-vdW-DF2 2 of 5 starts of Al(CH3)2Cl* didn't stay as they were. The lowest of those moved an atom of the surface by 1.8 Å, 0.01 eV above the given state.", "On PET-MAD 15 of 112 starts of Al(CH3)2Cl* broke up, so it may split as it lands. Its state is only the lowest that stayed whole.", "Al(CH3)2* moves distant atoms of the slab or the layer by up to 1.44 Å, so its energy may include a change of the face itself.", "In rev-vdW-DF2 2 of 5 starts of Al(CH3)2* didn't stay as they were. The lowest of those moved an atom of the surface by 1.7 Å, 0.29 eV below the given state, which may be short-lived.", "Cl* moves distant atoms of the slab or the layer by up to 1.59 Å, so its energy may include a change of the face itself.", "The top moves an atom of the slab or the layer by 0.83 Å, so it doesn't simply lie on the face as that was cut.", "The layer itself may not last. In rev-vdW-DF2 a structure of it in which one of the slab's atoms left its site lay 0.98 eV lower, and was set aside."]}, "run_times": ["a search for a fragment's layers with the learned potential PET-MAD (123 atoms): 3,510 s on 16 vCPUs (AMD EPYC).", "anneals by molecular dynamics, and relaxations with a learned potential, and not DFT (120 atoms): 101 s on one shared H100.", "relaxations with a learned potential, and not DFT (120 atoms): 2 s on one shared H100.", "rev-vdW-DF2 relaxation of a slab in our DFT code, 4 runs (120 atoms): 137 to 275 s each on 32 vCPUs (AMD EPYC).", "rev-vdW-DF2 single point on a slab in our DFT code, with a search for lower electronic states, 6 runs (120 to 130 atoms): 61 to 743 s each on 16 vCPUs (AMD EPYC, Intel Xeon).", "a search for a fragment's poses with the learned potential PET-MAD (130 atoms): 1,983 s on 16 vCPUs (AMD EPYC).", "a search for a step's saddles with the learned potential PET-MAD (130 atoms): 2,374 s on 16 vCPUs (Intel Xeon).", "rev-vdW-DF2 search for a saddle and its ends in our DFT code, with the learned potential PET-MAD choosing the steps (130 atoms): 11,171 s on 32 vCPUs (Intel Xeon).", "r²SCAN+rVV10 single point on a slab in our DFT code, with a search for lower electronic states, 3 runs (120 to 130 atoms): 253 to 375 s each on 16 vCPUs (AMD EPYC).", "optB88-vdW single point on a slab in our DFT code, with a search for lower electronic states, 3 runs (120 to 130 atoms): 73 to 227 s each on 16 vCPUs (AMD EPYC).", "RPBE single point on a slab in our DFT code, with a search for lower electronic states, 3 runs (120 to 130 atoms): 68 to 171 s each on 16 vCPUs (AMD EPYC, Intel Xeon).", "rev-vdW-DF2 force constants of an adsorbate by finite differences in our DFT code, 2 runs (130 atoms): 1,421 to 2,399 s each on 16 vCPUs (AMD EPYC, Intel Xeon).", "rev-vdW-DF2 relaxation of a slab in our DFT code (120 atoms): 710 s on 16 vCPUs (AMD EPYC)."]}